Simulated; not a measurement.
{"formula": "PrMnSi", "space_group": "P4/nmm", "property": "magnetic ground state among collinear orders", "method": {"name": "r²SCAN", "program": "our DFT code", "known_error": "On metals of V to Ni other than oxides and halides in our tests, it told rightly whether a magnet has a net moment or is an antiferromagnet in 82 of 96, made strong magnets' net moments 14% too large on average, and gave moments to 13 of 22 that have no magnetic order. Its competing phases and elements may have used one too. Put on one zero, their energies agreed within 0.13 meV per atom in nine of ten, but about one magnetic run in fifty ended in another state."}, "notes": ["The moments are spins alone, and a site's is that within a sphere whose radius is about 0.4 of its atom's shortest bond.", "Moments that are too large can reverse the polarisation's sign, as they do in iron.", "Pr is calculated as trivalent, with its 4f electrons held in the core, so their moment and levels are left out. Its PAW file is pslibrary's, regenerated with an added f projector that was set by agreement with VASP.", "In our tests r²SCAN made most magnetic metals' net moments too large, a few by over half. A weak moment can be several times too large, and even a large one may not be real.", "r²SCAN's large moments on Mn made several metals' volumes over 5% too large in our tests."], "caution": "Some of these results are doubtful; see the notes after them.", "values": {"magnetic_order_without_4f_moments": "ferrimagnetic", "kind_of_order_is_decided_in_this_method": true, "net_moment_without_4f_moments_μB_per_formula_unit": 0.66, "magnetisation_without_4f_moments_T": 0.12, "site_moments_without_4f_moments_μB": {"Pr": 0.22, "Mn": [3.74, -3.66]}, "spin_polarisation_at_fermi_level_percent_without_4f_moments": -13, "list_of_orders": [{"order": "the ground state's order (spins opposed in all of the Mn–Mn pairs at 2.95 Å, none at 4.17 Å and all at 7.40 Å)", "energy_meV_per_magnetic_atom": -178}, {"order": "spins opposed in all of the Mn–Mn pairs at 2.95 Å, none at 4.17 Å and none at 7.40 Å", "energy_meV_per_magnetic_atom": -173}, {"order": "spins opposed in half of the Mn–Mn pairs at 2.95 Å, half at 4.17 Å and all at 7.40 Å", "energy_meV_per_magnetic_atom": -89}, {"order": "spins opposed in half of the Mn–Mn pairs at 2.95 Å, all at 4.17 Å and all at 7.40 Å", "energy_meV_per_magnetic_atom": -51}, {"order": "parallel spins", "energy_meV_per_magnetic_atom": 0}]}, "structure": {"origin_choice": 2, "cell": {"a": 4.167, "c": 7.403}, "sites": [["Pr", "2c", 0.25, 0.25, 0.3392], ["Mn", "2a", 0.75, 0.25, 0], ["Si", "2c", 0.25, 0.25, 0.7965]], "relaxed_in": "r²SCAN", "starting_structure": "a calculated one from the Materials Project"}, "measured": ["The measured magnetic order of its Mn atoms is antiferromagnetic, with k = (0, 0, 1/2) for the Mn moments, by neutron scattering (quoted by Sakai et al., arXiv:2601.20281, 2026).", "A real order can be non-collinear, or repeat over a longer distance than any of the few arrangements that are calculated."], "ground_state": {"method": "r²SCAN", "program": "our DFT code", "energy_above_hull_meV_per_atom": 0}, "notes_on_the_results": {"notes": ["By their coarse meshes of k-points, the list's energies can be several meV off.", "The polarisation is averaged over about 0.1 eV, and is negative since it favours the minority spin.", "Spins are opposed in all of the Mn–Mn pairs at 2.95 Å and in none at 4.17 Å.", "This is the lowest state found from 23 collinear starts. The list's distances and energies, per Mn, are from rougher runs with fewer k-points, on one structure close to the final one. With the two compared states relaxed and with the full k-points, this state lies 143 meV per Mn below parallel spins. The list leaves out further states, from +38 up."]}}